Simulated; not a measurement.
{"formula": "C18H26CuN4O8S2", "space_group": "P-1", "property": "band gap", "method": {"name": "HSE06, without phonons or spin–orbit coupling", "program": "dft", "known_error": "In our tests on nine magnetic oxides of copper, HSE06's gap was always wider than the measured one, by 1.4 eV on average."}, "notes": ["The least direct gap is taken within one spin.", "Excitations within a partly filled d shell can absorb light far below this gap.", "Coordinates of k are in the reciprocal axes of the conventional cell.", "The remaining notes are on the crystal's structure and ground state.", "r²SCAN binds monovalent Cu in oxides too weakly against divalent Cu and the metal, by about 0.1 eV for each Cu atom in our test against measurement. So it makes Cu₂O unstable against CuO and Cu, though the real one is stable.", "r²SCAN+rVV10 can choose the wrong magnetic order, or give one to a crystal that really has none."], "caution": "The crystal's structure or ground state is in some doubt; see the notes after the results.", "structure": {"cell": {"a": 6.855, "b": 8.364, "c": 9.419, "alpha": 86.9, "beta": 77.57, "gamma": 83.95}, "sites": [["N", "2i", 0.0182, 0.7746, 0.6172], ["N", "2i", 0.2832, 0.8876, 0.9793], ["H", "2i", -0.0223, 0.4725, 0.3367], ["H", "2i", 0.0465, 0.7824, 0.3914], ["H", "2i", 0.1186, 0.9775, 0.6751], ["H", "2i", 0.1663, 0.3863, 0.4309], ["H", "2i", 0.1721, 0.6243, 0.1257], ["H", "2i", 0.1932, 0.3531, 0.2431], ["H", "2i", 0.1938, 0.3523, 0.0243], ["H", "2i", 0.2161, 0.8949, 0.4558], ["H", "2i", 0.2561, 0.6835, 0.4551], ["H", "2i", 0.3158, 0.886, 0.0803], ["H", "2i", 0.3705, 0.966, 0.913], ["H", "2i", 0.4643, 0.8052, 0.7077], ["H", "2i", 0.483, 0.5374, 0.6073], ["Cu", "1a", 0, 0, 0], ["C", "2i", 0.0259, 0.8793, 0.7152], ["C", "2i", 0.0864, 0.3686, 0.3456], ["C", "2i", 0.1406, 0.7852, 0.471], ["C", "2i", 0.2441, 0.6023, 0.0134], ["C", "2i", 0.2558, 0.4516, 0.957], ["C", "2i", 0.3154, 0.7308, 0.9232], ["C", "2i", 0.3399, 0.4283, 0.8103], ["C", "2i", 0.4054, 0.7062, 0.7777], ["C", "2i", 0.4169, 0.5546, 0.7212], ["O", "2i", 0.0656, 0.1285, 0.1543], ["O", "2i", 0.1378, 0.1858, 0.8091], ["O", "2i", 0.3648, 0.259, 0.5828], ["O", "2i", 0.4978, 0.1294, 0.7857], ["S", "2i", 0.3362, 0.2368, 0.7399]], "relaxed_in": "r²SCAN+rVV10", "starting_structure": "a measured one from the Crystallography Open Database"}, "values": {"band_gap_eV": 3.03, "gap_type": "between opposite spins", "valence_top_at": "zone-boundary point k = (0.5, 0.5, 0.5)", "conduction_bottom_at": "zone-boundary point k = (0, 0, 0.5)", "least_direct_gap_eV": 3.32, "least_direct_gap_at": "zone-boundary point k = (0, 0.5, 0)", "sizes_of_the_largest_moments_within_atomic_spheres_μB": {"Cu": 0.73}}, "ground_state": {"method": "r²SCAN+rVV10", "program": "dft", "energy_above_hull_meV_per_atom": 191, "band_gap_eV": 1.38, "magnetic_order": "ferromagnetic", "kind_of_order_is_decided_in_this_method": false}, "notes_on_the_results": {"notes": ["The valence top is in the majority spin, and the conduction bottom in the other.", "The remaining notes are on the crystal's structure and ground state.", "Its volume ends 6% smaller than in the measured structure from which it began. The calculation leaves out thermal and zero-point expansion.", "The magnetic order is undecided, since the lowest states are too close to rank with confidence.", "The gap depends on the order: in r²SCAN+rVV10 and on the same k-points, another state, with opposed spins and no net moment, has a gap that is 0.08 eV wider."]}, "run_times": {"this_property": ["HSE06 single point with band energies (59 atoms, 18 k-points, bands at 7 k-points, spin-polarised): 76 s on 32 vCPUs (AMD EPYC)."]}}